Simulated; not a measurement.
{"formula": "Sc2FeGe2", "space_group": "Pbam", "property": "altermagnetism and spin splitting", "method": {"name": "r²SCAN", "program": "The DFT code and BoltzTraP2 26.3.1", "known_error": "Its classing of a given order agreed with a second analysis for all 137 antiferromagnets in our tests, and r²SCAN overstated the largest splitting by 40% in the one metal that we set against photoemission (Yang et al., arXiv:2405.12575)."}, "notes": ["An element's sites are numbered as they come in the structure.", "The remaining notes are on the crystal's structure and ground state.", "r²SCAN puts the magnetic metals Cr, Fe and Co too low in energy beside many of their compounds, so one that has been made can seem unstable, most of all where that element is among its competing phases.", "r²SCAN can give a metal moments that are too large, or that the real one lacks, and can choose the wrong order."], "caution": "The crystal's structure or ground state is in some doubt; see the notes after the results.", "structure": {"cell": {"a": 6.425, "b": 6.624, "c": 4.091}, "sites": [["Sc", "4g", 0.1933, 0.35, 0], ["Fe", "2b", 0, 0, 0.5], ["Ge", "4h", 0.1344, 0.6411, 0.5]], "relaxed_in": "r²SCAN", "starting_structure": "a calculated one from the Alexandria database"}, "values": {"is_altermagnet": true, "largest_spin_moment_within_a_sphere_μB": 2.53, "wave_type": "d", "mean_splitting_in_the_top_1_eV_of_filled_states_eV": 0.053, "mean_splitting_in_the_bottom_1_eV_of_empty_states_eV": 0.07, "largest_splitting_in_those_filled_states_eV": 0.482, "largest_spin_polarisation_of_a_current_percent": 13, "is_clearly_below_other_sorts_of_order": null, "best_other_order_less_best_altermagnet_meV_per_magnetic_atom": 12}, "ground_state": {"method": "r²SCAN", "program": "dft", "energy_above_hull_meV_per_atom": 74, "magnetic_order": "antiferromagnetic"}, "notes_on_the_results": {"notes": ["In the calculated order, spins are parallel out to 4.09 Å, and opposed in all of the Fe–Fe pairs at 4.61 Å and in all at 6.17 Å. The real crystal's pattern can be another.", "It is an altermagnet, of d-wave type. No translation or inversion takes one spin's atoms to the other's, but a twofold screw rotation does. So the two spins' bands are split, with a sign that changes across two surfaces through Γ. Of the orders that were searched, the best that isn't an altermagnet lies 12 meV per Fe higher. That compares the best order of each sort on the structure and k-points of the search's rougher runs, and so leaves out what each gains by relaxing. An order that alternates from cell to cell is no altermagnet. For each of the 7 distinct ways to double the cell, the one that is most like this order was also run, with no atom moved from this order's own relaxed structure. The lowest of those, which alternates across the (100) planes, lies 21 meV per Fe higher. The energy that is given for the best other order counts the lowest of the doubled cells too.", "The splittings leave out spin–orbit coupling, and are between each band and the same band of the other spin at its k-point. A mean splitting is over a mesh of 1,009 k-points that is skewed to keep off the planes where symmetry allows no splitting. The largest splitting found in the top 1 eV of the filled states is 0.48 eV, between −0.03 and +0.45 eV from the Fermi level, at a point near k = (0.28, 0.27, 0.13). Bands are paired in order of energy, which understates a splitting where they cross. By BoltzTraP2, at 300 K and with one relaxation time for both spins, a current is polarised by up to 13%, one way roughly along [1 1 0] and the other way roughly along [1 −1 0]. Here k is in the reciprocal axes of the conventional cell.", "Its class and wave type belong to the distorted crystal, and can be others in space group P4/mbm, with which the relaxation began.", "The remaining notes are on the crystal's structure and ground state.", "The crystal's relaxation began in space group P4/mbm with 10 atoms in the primitive cell, and didn't keep that symmetry.", "Another structure of this formula, one built by analogy with a form of Sc₂FeSi₂, in space group C2/m, lies 30 meV per atom below the crystal.", "The pattern of the opposed spins is in doubt, since the order that was lowest in rougher runs seems to lack a change of structure by which the ground state gained.", "Against the structure on which the magnetic orders were first compared, the lowest one's relaxation strains the crystal by up to 2.4% and shifts atoms by up to 0.20 Å."]}, "run_times": {"this_property": ["r²SCAN single point with band energies (10 atoms, 504 k-points, bands at 504 k-points, spin-polarised): 54 s on 16 vCPUs (Intel Xeon).", "BoltzTraP2, band interpolation and Boltzmann transport for one spin (10 atoms, 6 bands, 325 irreducible k-points): 3 s on 16 vCPUs (Intel Xeon).", "r²SCAN single point, 8 runs (spin-polarised): from 26 s (10 atoms, 256 k-points) to 81 s (20 atoms, 128 k-points) on 16 vCPUs (Intel Xeon), summing to 6.9 min.", "Together these used 2.1 vCPU-hours."]}}